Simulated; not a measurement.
{"formula": "Ca2P2S6", "space_group": "P2_1/c", "property": "point defect", "of": {"defect": "S vacancy", "site": ["S", "4e", 0.2748, 0.6933, 0.9531]}, "method": {"name": "HSE06 supercell at one k-point, with the atoms held where r²SCAN left them after a search in PBEsol, and corrected for its size", "program": "VASP 6.6.1, with our DFT code for the band gap and the permittivities, and pydefect 0.10.1 for the correction", "known_error": "Seven anion vacancies' levels were 0.5 eV from measured ones on average."}, "notes": ["Charges from +2 to −2 were calculated, in a supercell of 60 atoms whose images lie 9.8 Å apart. There, at one mean-value k-point, away from Γ, VASP relaxed twelve defect structures with PBEsol, and then, with r²SCAN, the best at each charge that the defect held. A relaxation stops, often at its first step in the second functional, once it is predicted to gain under 4 meV more in the first or 8 meV in the second, and that gain is counted. One that runs out of steps may have up to 50 meV left. The size correction (after Kumagai and Oba) uses a static permittivity of 8.8 to 11.6 by axis. Of three sites it is on the one that is lowest at a charge of 0, by 0.04 and 0.10 eV in PBEsol. Its other charges were started only there, and on another site its levels may differ.", "Only the nearest neighbours are listed, so longer bonds may be left out.", "The remaining notes are on the crystal's structure and ground state.", "The gap in r²SCAN is typically 20 to 30% too narrow, by our tests."], "caution": "Some of these results are doubtful; see the notes after them.", "values": {"host_band_gap_eV": 4.22, "stable_charges": null, "transition_levels": [{"charges": "+2/+1", "above_valence_band_eV": 0.49, "below_conduction_band_eV": 3.74}, {"charges": "+1/0", "above_valence_band_eV": 0.77, "below_conduction_band_eV": 3.46}, {"charges": "0/-2", "above_valence_band_eV": null, "below_conduction_band_eV": null}]}, "structure": {"cell": {"a": 6.575, "b": 7.316, "c": 11.135, "beta": 124.07}, "sites": [["Ca", "4e", 0.2134, 0.1193, 0.2525], ["P", "4e", 0.1351, 0.6087, 0.0659], ["S", "4e", 0.0797, 0.1937, 0.9324], ["S", "4e", 0.2748, 0.6933, 0.9531], ["S", "4e", 0.3832, 0.0067, 0.7592]], "relaxed_in": "r²SCAN", "starting_structure": "a calculated one from the Materials Project"}, "ground_state": {"method": "r²SCAN", "program": "our DFT code", "energy_above_hull_meV_per_atom": 0, "magnetic_order": "none"}, "notes_on_the_results": {"notes": ["VASP then ran HSE06 on five of the defect's structures and on the perfect cell, with the atoms held. Those are the states that were stable in r²SCAN or might become so, and the hybrid hasn't tested any other charge. The valence-band top is the perfect cell's highest level, moved by r²SCAN's step from its k-point to the true top, and the gap of 4.2 eV is HSE06's by our DFT code.", "The study in r²SCAN has these doubts. At a charge of −2, but for the move of the conduction-band bottom to HSE06's, electrons are bound hardly more deeply than in the perfect crystal, if at all, and may lie on the host. So that charge isn't counted. A separate search, for the crystal's doping limits, found this defect lower, with a formation energy at the valence-band top of −0.77 eV at a charge of +2 and 15.45 eV at −4, though perhaps on another site. So a stable charge or a level may be missing or wrong here. Whether a charge more negative than 0 is stable isn't known, since that turns on an energy that this method can't give. The hybrid ran only on its structures, so a level beside a charge of −2 isn't settled here either.", "As the Fermi level rises through the gap, the defect's charge seems to go from +2 to +1, then 0, then −2. (+2/+1) lies 0.49 eV above the valence-band top and 3.74 eV below the conduction-band bottom. (+1/0) lies 0.77 eV above the valence-band top and 3.46 eV below the conduction-band bottom. (0/−2) isn't settled, and came out 3.38 eV above the valence-band top and 0.85 eV below the conduction-band bottom. It takes more than one electron at once (negative U), and there the charge −1 lies 0.61 eV higher.", "Counting from the valence-band top, the study from r²SCAN's energies, in the same gap, has (+2/+1) at 0.49 eV; (+1/0) at 0.84 eV; (0/−2) at 3.35 eV. Not all of that study's levels are settled.", "At a charge of 0, its nearest P (at first 2.02 Å away) moves about 0.3 Å inwards. At a charge of +1, with one unpaired electron and 80% of the atoms' spin on one P and two S, its nearest P (at first 2.02 Å away) moves by under 0.05 Å on average. At a charge of −2, one S atom nearby moves 1.2 Å, to lie between two empty sites, and then has 1 P at 2.21 Å. At a charge of +2, its nearest P (at first 2.02 Å away) moves about 0.45 Å outwards.", "HSE06 often makes so wide a gap too narrow, by a few tenths of an eV or, in the widest, by over 2 eV, so levels may lie further from one edge or both than is given, and one just inside the true gap may be missed."]}, "run_times": {"this_property": ["Our DFT code, r²SCAN single point (20 atoms, 24 k-points): 10 s on 4 vCPUs (AMD EPYC).", "Our DFT code, HSE06 single point with band energies (20 atoms, 12 k-points, bands at 3 k-points): 85 s on 16 vCPUs (AMD EPYC).", "Our DFT code, r²SCAN single point with band energies (20 atoms, 54 k-points, bands at 4 k-points): 8 s on 16 vCPUs (AMD EPYC).", "Our DFT code, r²SCAN DFPT Γ-point phonons, permittivity and Born charges with their ground state (20 atoms, 24 k-points, further k-points of its own for the field's response): 45 s on 16 vCPUs (AMD EPYC).", "pydefect, finite-size charge corrections, 16 runs: 2 to 4 s each on 4 vCPUs, summing to 35 s.", "Its runs, timed or not, include those on the perfect crystal, and the semilocal search for the defect's structures."]}}